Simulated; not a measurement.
{"formula": "Nb2VPt", "space_group": "P4_2/mmc", "property": "relaxed structure and formation energy", "method": {"name": "r²SCAN", "program": "dft", "known_error": "On magnetic metals in our tests, it missed measured formation enthalpies by 0.08 eV per atom and volumes by 2% on average. Its competing phases and elements may have used any of our builds. Put on one zero, their energies agreed within 0.13 meV per atom in nine of ten, but about one magnetic run in fifty ended in another state."}, "notes": ["A learned potential took the relaxation's first steps, and DFT finished it. No distortion of lower symmetry was looked for, except any that an order of spins or orbitals brings, so the crystal may be unstable against one.", "The values with spin–orbit coupling rest on a further run, with no atom moved and the spins started along c. All the others leave it out.", "The hull is built from a list of measured and predicted phases of these elements, in the same method. Most of those were relaxed by a learned potential and then loosely by DFT, which in a few left the potential's cell as it was.", "In our tests the cohesive energies of 22 transition metals missed by 0.4 eV per atom on average, and a compound carries its elements' errors in proportion.", "The states at the Fermi level are averaged over about 0.1 eV.", "The formation energy is relative to bcc Nb, bcc V and fcc Pt.", "Our list of phases has no other structure of this formula, so none was compared.", "r²SCAN can give a metal moments that are too large, or that the real one lacks, and can choose the wrong order."], "structure": {"cell": {"a": 5.089, "c": 5.068}, "sites": [["Nb", "4j", 0.2506, 0, 0], ["V", "2f", 0.5, 0.5, 0.25], ["Pt", "2c", 0, 0.5, 0]], "relaxed_in": "r²SCAN", "before_relaxation": {"source": "a calculated one from the Open Quantum Materials Database", "space_group": "P4_2/mmc", "cell": {"a": 5.106, "c": 5.037}, "sites": [["Nb", "4j", 0.2517, 0, 0], ["V", "2f", 0.5, 0.5, 0.25], ["Pt", "2c", 0, 0.5, 0]]}}, "values": {"formation_energy_eV_per_atom": -0.444, "energy_above_hull_meV_per_atom": 24, "cohesive_energy_eV_per_atom": 6.25, "band_gap_eV": 0.0, "states_at_fermi_level_per_eV_per_atom": 0.92, "unenhanced_sommerfeld_coefficient_mJ_per_K2_per_mol_of_atoms": 2.18, "density_g_per_cm3": 10.93, "volume_Å3_per_atom": 16.41, "magnetic_order": "antiferromagnetic", "kind_of_order_is_decided_in_this_method": true, "net_moment_μB_per_formula_unit": 0.0, "formation_energy_with_spin_orbit_eV_per_atom": -0.452, "band_gap_with_spin_orbit_eV": 0.0, "states_at_fermi_level_with_spin_orbit_per_eV_per_atom": 0.92, "dimensions_of_bonding": 3, "is_polar": false, "nearest_neighbours_Å": {"V–V": 2.53, "Nb–Nb": 2.54, "Nb–Pt": 2.83}, "neighbours": {"Nb": "6 Nb (1 at 2.54, 1 at 2.55 and 4 at 3.11 Å), 4 Pt (2 at 2.83 and 2 at 2.85 Å) and 4 V at 3.11 Å", "V": "2 V at 2.53 Å (180° apart), 4 Pt at 2.84 Å and 8 Nb at 3.11 Å", "Pt": "8 Nb (4 at 2.83 and 4 at 2.85 Å) and 4 V at 2.84 Å [icosahedron]"}, "lowest_mixture_of_other_formulas": [{"formula": "Nb3Pt", "space_group": "Pm-3n", "share_of_atoms": 0.667, "formation_energy_eV_per_atom": -0.457, "structure_is_from": "the Materials Project"}, {"formula": "V3Pt", "space_group": "Pm-3n", "share_of_atoms": 0.333, "formation_energy_eV_per_atom": -0.492, "structure_is_from": "the Materials Project"}], "energy_above_that_mixture_meV_per_atom": 24}, "run_times": {"relaxation_and_ground_state": ["The learned potential PET-OMat, first guess at the structure, which DFT may not use (8 atoms): 11 s on 4 vCPUs (Intel Xeon).", "r²SCAN single point, 11 runs: from 8 s (8 atoms, 5×5×5 k-mesh, spin-polarised) to 38 s (16 atoms, 128 k-points, spin-polarised, light settings) on 4 vCPUs (Intel Xeon), summing to 4.3 min.", "r²SCAN single point, 6 runs (16 atoms, spin-polarised, light settings): from 7 s (5×5×5 k-mesh) to 10 s (128 k-points) on 16 vCPUs (AMD EPYC), summing to 52 s.", "r²SCAN relaxation, 4 runs (spin-polarised, 5 steps): from 8 s (8 atoms, 288 k-points) to 17 s (16 atoms, 144 k-points) on 16 vCPUs (AMD EPYC), summing to 42 s.", "r²SCAN single point with band energies (8 atoms, 686 k-points, bands at 168 k-points, spin-polarised): 14 s on 16 vCPUs (AMD EPYC).", "r²SCAN single point with density of states (8 atoms, 128 k-points, 1,024-point k-mesh for the density of states, spin-polarised): 37 s on 4 vCPUs (Intel Xeon).", "r²SCAN+SOC single point with density of states (8 atoms, 128 k-points, 1,024-point k-mesh for the density of states): 17 s on 16 vCPUs (AMD EPYC).", "Together these used 54 vCPU-minutes."]}}